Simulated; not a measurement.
{"formula": "KNpF5", "space_group": "C2/c", "property": "magnetic ground state among collinear orders", "method": {"name": "r²SCAN+U (U = 1 eV on Np)", "program": "dft", "known_error": "Our tests don't give its error for the magnetic order of a compound of Np or Pu, and it can choose the wrong order, or give one to a crystal that really has none."}, "notes": ["The moments are spins alone, and a site's is that within a sphere whose radius is about 0.4 of its atom's shortest bond.", "The values with spin–orbit coupling rest on a further run, with no atom moved and the spins started along c. All the others leave it out. A small change in an actinide's spin doesn't show that the coupling matters little.", "The moments on neptunium are the spins alone, without the orbital moment, which opposes the spin and is usually as large or larger. The real moments on neptunium, and their order, may be quite different, or they may vanish.", "With spin–orbit coupling a gap in r²SCAN+U is usually too narrow, so it needn't be nearer the real one than the gap without."], "caution": "Some of these results are doubtful; see the notes after them.", "structure": {"cell": {"a": 10.405, "b": 7.459, "c": 8.947, "beta": 115.52}, "sites": [["K", "4e", 0, 0.4723, 0.25], ["Np", "4a", 0, 0, 0], ["F", "4e", 0, 0.058, 0.25], ["F", "8f", 0.0091, 0.2847, 0.9756], ["F", "8f", 0.2249, 0.0146, 0.6144]], "relaxed_in": "r²SCAN+U (U = 1 eV on Np)", "starting_structure": "a calculated one from the Alexandria database"}, "values": {"magnetic_order": "antiferromagnetic", "kind_of_order_is_decided_in_this_method": true, "net_moment_μB_per_formula_unit": 0.0, "site_moments_μB": {"Np": [2.53, -2.53]}, "with_spin_orbit": {"sizes_of_spin_moments_μB": {"Np": 2.41}}, "without_it_on_the_same_k_points": {"sizes_of_spin_moments_μB": {"Np": 2.53}}, "list_of_orders": [{"order": "the ground state's order (spins opposed in all of the Np–Np pairs at 4.47 Å and half at 6.40 Å)", "energy_meV_per_magnetic_atom": -0.5}, {"order": "spins opposed in half of the Np–Np pairs at 4.47 Å and 1/4 at 6.40 Å", "energy_meV_per_magnetic_atom": -0.2}, {"order": "spins opposed in half of the Np–Np pairs at 4.47 Å and 3/4 at 6.40 Å", "energy_meV_per_magnetic_atom": -0.2}, {"order": "spins opposed in half of the Np–Np pairs at 4.47 Å and half at 6.40 Å", "energy_meV_per_magnetic_atom": -0.2}, {"order": "parallel spins", "energy_meV_per_magnetic_atom": 0}]}, "ground_state": {"method": "r²SCAN+U", "program": "dft", "energy_above_hull_meV_per_atom": 115}, "notes_on_the_results": {"notes": ["By their coarse meshes of k-points, the list's energies can be several meV off.", "The lowest orders that were compared lie within 1 meV per magnetic atom of each other, so in this method the crystal would order only below about 10 K, if at all, unless other pairs of spins couple more strongly.", "Spins are opposed in all of the Np–Np pairs at 4.47 Å and in half at 6.40 Å. The spins form alternating (001) layers, 4.0 Å apart. The pairs that F bridges at over 140° are Np–F–Np at 4.47 Å (158°), all opposed.", "This is the lowest state found from nine collinear starts. The list's distances and energies, per Np, are from rougher runs with fewer k-points, on the structure relaxed from parallel spins. With the full k-points, and relaxed only where that promised a gain, this state lies 0.5 meV per Np below parallel spins. Relaxing this order promised next to no gain, so its structure is the one to which the parallel start relaxed. The list leaves out further states, from 0.0 up.", "The electrons with a U may settle in several states, and this is the lowest that a search found in this cell."]}}